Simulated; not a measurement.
{"formula": "Cs2RbCd2Cl7", "space_group": "I4/mmm", "property": "orbital make-up of the electronic states", "method": {"name": "r²SCAN+rVV10, with Löwdin's projections of the states", "program": "our DFT code", "known_error": "In our tests on 61 crystals, our DFT code and VASP agreed within 0.05 eV on a centre and 1 point on a share nine times in ten, but another choice of orbitals often changes a share by 10 to 60% of itself, and typically moves a centre by 0.1 eV, or by 0.3 for an early metal's d and 0.7 for a metal's p."}, "notes": ["Our DFT code projects the states on free atoms' orbitals, made orthogonal by Löwdin's method, and our own script averages over energy, so counts and shares are approximate.", "A shell's centre is the mean energy of the middle 80% of its filled states, over all its element's atoms, and its marks are the means around their 10% and 90% points. Its count includes its share of the bonds, so a formally empty shell has one too.", "In our tests against measurement (in arXiv:1505.05245 and arXiv:2007.11150), r²SCAN put the d states of Zn and Cd 1.6 to 3.2 eV too high.", "Energies are from the valence-band top, and states are counted down to −17 eV. A shell may have gaps between its marks, so its centre is a mean and needn't be a level. Weight in a distant band can pull a mark far out, and the centre too.", "The shares of the highest filled and the lowest empty state are means over any states that are degenerate with them. Those within 0.3 eV can differ, since a flatter band nearby can outweigh that state.", "The empty d shell of Cs isn't projected on, so the other atoms' shares take in part of that weight.", "These states are calculated without spin–orbit coupling, which would split Cs 5p and Rb 4p.", "The remaining notes are on the crystal's structure and ground state.", "The gap of a halide in r²SCAN+rVV10 is typically 25 to 35% too narrow, by our tests."], "caution": "Some of these results are doubtful; see the notes after them.", "values": {"filled_shells": {"Cs 5p": {"electrons_per_atom": 6.0, "centre_eV": -6.14, "lower_mark_eV": -6.3, "upper_mark_eV": -6.0}, "Rb 4p": {"electrons_per_atom": 6.0, "centre_eV": -8.63, "lower_mark_eV": -8.7, "upper_mark_eV": -8.6}, "Cd 4d": {"electrons_per_atom": 10.0, "centre_eV": -6.61, "lower_mark_eV": -6.9, "upper_mark_eV": -5.9}, "Cl 3p": {"electrons_per_atom": 5.7, "centre_eV": -1.18, "lower_mark_eV": -3.1, "upper_mark_eV": -0.4}}, "shares_within_0.3_eV_of_the_valence_band_top_percent": {"Cl 3p": 94, "Cd 4d": 5, "the rest": 1}, "shares_within_0.3_eV_of_the_conduction_band_bottom_percent": {"Cl 3p": 12, "the rest": 88}, "shares_of_the_highest_filled_state_percent": {"Cl 3p": 89, "Cd 4d": 10, "the rest": 1}, "shares_of_the_lowest_empty_state_percent": {"Cl 3p": 9, "the rest": 91}}, "structure": {"cell": {"a": 5.208, "c": 27.023}, "sites": [["Cs", "4e", 0, 0, 0.1805], ["Rb", "2a", 0, 0, 0], ["Cd", "4e", 0, 0, 0.403], ["Cl", "2b", 0, 0, 0.5], ["Cl", "4e", 0, 0, 0.3077], ["Cl", "8g", 0, 0.5, 0.0914]], "relaxed_in": "r²SCAN+rVV10", "starting_structure": "a calculated one from the Alexandria database"}, "ground_state": {"method": "r²SCAN+rVV10", "program": "our DFT code", "energy_above_hull_meV_per_atom": 10, "magnetic_order": "none"}, "notes_on_the_results": {"notes": ["The highest energy at which Cs 5p holds most of the states is −6.04 eV, and the next band begins 1.40 eV above that. The highest energy at which Rb 4p holds most of the states is −8.59 eV, and the next band begins 1.45 eV above that.", "The rest of the states lies in shells that aren't named, such as most elements' outer s, or in no orbital, as between the atoms. At the conduction-band bottom it is so large that the named shells are a poor description. Most metals' empty p shells aren't projected on, so their neighbours' counts and shares take in part of that weight."]}, "run_times": {"this_property": ["Our DFT code, r²SCAN+rVV10 single point with density of states (12 atoms, 5×5×5 k-mesh, 11×11×11 k-mesh for the density of states): 27 s on 16 vCPUs (Intel Xeon)."]}}